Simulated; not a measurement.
{"subject": "a clean grain boundary", "material": "Al (fcc)", "boundary": "Σ73 (830)[001] symmetric tilt boundary", "method": "Plane-wave PAW DFT in our DFT code, at 0 K, without vibrations or spin–orbit coupling. The cell is a periodic bicrystal of 118 atoms, with two equivalent boundaries about 14 Å apart. r²SCAN relaxed its atoms (to 0.01 eV/Å, from a shaken start in place of the program's test for saddles) and its third vector, with the other two held at r²SCAN's bulk lattice. The boundary's energy is the bicrystal's excess over the perfect crystal, on the same k-points in the plane. The work of separation is the energy to part one boundary into two faces in the same repeat, so it has no plastic work and no larger reconstruction. The faces are as the cut leaves them, and may keep part of the boundary. r²SCAN relaxed the faces on a coarser mesh, and their energy is on the bicrystal's. The values in PBEsol and RPBE are single points on r²SCAN's structures, scaled evenly to each method's own bulk volume. The bicrystal's mesh has 240 k-points, a Gaussian smearing of 0.15 eV is extrapolated to none, and the smooth cutoff's middle is 450 eV in r²SCAN, 450 eV in PBEsol and 450 eV in RPBE. The search for lower electronic states was on for these energies.", "search": "Potentials only proposed the structures. 4,058 trials, many with annealing, varied the grains' slide and the boundary's number of atoms, in repeats of up to 2 coincidence cells. Most ran on the learned potential NEP89, and the learned potential PET-MAD ranked the best. The first two searches, which were independent, ended on the same energy. r²SCAN relaxed 6 candidates, and this is the lowest that ended soundly, or the simplest within 0.003 J/m² plus 0.7% of it. The cut is the weakest that the potential found among 100 flat and wavy ones, with the two weakest compared in r²SCAN.", "lab_check": "This sort missed its lab check, of clean boundaries in metals. The median of three of our higher-energy boundaries stood for a polycrystal. The energies were measured hot, and ours are at 0 K. Works of separation are unchecked.", "our_tests": "These are of samples from all our crystals. Of 62 boundaries searched again, about three times as long and from other seeds, 4 fell by 3 to 5% in energy and no other by over 1%. In 30, grains 1.7 times as thick changed the energy by 1.3% on average (at most 6.5%), and the excess volume by 0.03 Å (10% of its mean). Relaxing 13 again, with no symmetry and the program's own tolerances and test for saddles, left 12 within 0.5%, while one grain of the other transformed. On six, VASP's r²SCAN was within 3% of our DFT code's in the work of separation, and in the energy within 4%, or 0.003 J/m² for a twin of 0.02.", "geometry": {"relation": "The upper grain is the lower one turned by 180° about the boundary's normal.", "disorientation_deg": 41.1, "lower_grain's_directions": {"x": "[001]", "y": "[3-80]"}, "r²SCAN_lattice_constants_A": [3.995, 3.995, 3.995], "in_series": ["symmetric tilt about [001], at 41.1° (the tilt angle, which is 0° on (100))"]}, "boundary_energy_J_m2": {"r²SCAN": 0.686, "PBEsol": 0.583, "RPBE": 0.511}, "work_of_separation_J_m2": {"r²SCAN": 1.66, "PBEsol": 1.81, "RPBE": 1.37}, "agreement": "The methods agree on the sign of the boundary's energy, and span 26% of r²SCAN's value. The methods agree on the sign of the work of separation, and span 27% of r²SCAN's value.", "r²SCAN_plain_faces": {"about": "r²SCAN relaxed the perfect crystal's slab, 14 Å thick or more and in its smallest repeat, at the flat cut on this plane that the potential found weakest. Where the grains' planes differ, it's the mean of their two slabs. The work to those faces is the work of that cleaving less the boundary's energy.", "work_of_cleaving_the_perfect_crystal_J_m2": 2.33, "work_of_separation_to_those_faces_J_m2": 1.64}, "r²SCAN_form": {"about": "A bond joins atoms within 3.41 Å. An atom is disturbed if its nearest shells, of twelve or more atoms, lie, as a root mean square, over a tenth of the shortest bond from their places in either grain. A hole's radius is the distance from its middle to the nearest nucleus. Counts are for one boundary.", "excess_volume_A3_per_A2": 0.47, "repeat_in_coincidence_cells": 1, "repeat's_area_A2": 68.2, "the_boundary's_plane_is": "a mirror", "disturbed_atoms_per_nm2": 24.9, "net_bonds_missing_per_nm2": 13.2, "bonds_cut_in_separation_per_nm2": 42.5, "shortest_distances_A": {"bicrystal": {"Al–Al": 2.51}, "bulk": {"Al–Al": 2.82}}, "roomiest_hole's_radius_A": {"bicrystal": 2.38, "bulk": 2.0}}, "r²SCAN_sites": {"about": "The 12 most disturbed of the boundary's unlike sites, and then the bulk's.", "columns": ["element", "height_over_the_boundary_A", "in_each_repeat", "bonds", "shortest_bond_A", "mean_bond_A", "voronoi_volume_A3"], "rows": [["Al", 0.0, 1, 12, 2.9, 2.98, 19.4], ["Al", 0.0, 1, 10, 2.75, 2.79, 16.5], ["Al", 0.0, 1, 10, 2.7, 2.76, 15.9], ["Al", 0.0, 1, 14, 2.88, 3.11, 20.4], ["Al", 0.0, 1, 14, 2.86, 3.07, 19.7], ["Al", 1.26, 2, 10, 2.51, 2.76, 16.3], ["Al", 1.28, 2, 10, 2.57, 2.79, 16.8], ["Al", 1.32, 2, 10, 2.63, 2.83, 17.7], ["Al", 1.8, 2, 11, 2.75, 2.85, 17.3], ["Al", 1.75, 2, 11, 2.72, 2.83, 17.0], ["Al", 2.03, 2, 11, 2.69, 2.85, 17.5], ["Al", 2.4, 2, 12, 2.75, 2.89, 16.9], ["Al", "bulk", null, 12, 2.82, 2.82, 15.9]]}, "r²SCAN_other_forms": [{"repeat_in_coincidence_cells": 2, "boundary_energy_J_m2": 0.684, "excess_volume_A3_per_A2": 0.46}, {"repeat_in_coincidence_cells": 1, "boundary_energy_J_m2": 0.701, "excess_volume_A3_per_A2": 0.45}], "r²SCAN_structure": {"about": "The relaxed bicrystal, in Cartesian Å. One boundary lies at z = 14.26, and the other at about 0.", "cell": [[3.995, 0.0, 0.0], [-1.997, 17.065, 0.0], [0.0, 0.0, 28.526]], "atoms": ["Al 3.00 2.71 0.00", "Al 1.00 13.46 0.00", "Al 1.00 0.66 0.00", "Al 1.00 7.01 0.00", "Al -1.00 11.39 0.00", "Al 3.00 5.20 1.26", "Al 1.00 15.97 1.28", "Al 1.00 9.60 1.32", "Al 1.00 3.28 1.75", "Al -1.00 14.02 1.80", "Al 3.00 7.78 2.03", "Al 3.00 1.40 2.36", "Al 1.00 12.13 2.40", "Al 1.00 5.90 2.90", "Al -1.00 16.62 3.02", "Al -1.00 10.32 3.13", "Al 3.00 3.97 3.66", "Al 1.00 14.71 3.73", "Al 1.00 8.45 3.95", "Al 1.00 2.10 4.26", "Al -1.00 12.84 4.34", "Al 3.00 6.58 4.72", "Al 3.00 0.24 4.93", "Al 1.00 11.00 5.06", "Al 1.00 4.70 5.46", "Al -1.00 15.43 5.57", "Al -1.00 9.13 5.81", "Al 3.00 2.81 6.15", "Al 1.00 13.55 6.25", "Al 1.00 7.26 6.57", "Al 1.00 0.93 6.80", "Al -1.00 11.68 6.94", "Al 3.00 5.39 7.32", "Al 1.00 16.13 7.46", "Al 1.00 9.80 7.69", "Al 1.00 3.52 8.01", "Al -1.00 14.26 8.11", "Al 3.00 7.93 8.45", "Al 3.00 1.64 8.69", "Al 1.00 12.37 8.81", "Al 1.00 6.07 9.20", "Al -1.00 16.83 9.34", "Al -1.00 10.48 9.54", "Al 3.00 4.22 9.93", "Al 1.00 14.96 10.01", "Al 1.00 8.62 10.31", "Al 1.00 2.36 10.54", "Al -1.00 13.10 10.61", "Al 3.00 6.75 11.14", "Al 3.00 0.44 11.24", "Al 1.00 11.17 11.36", "Al 1.00 4.94 11.86", "Al -1.00 15.66 11.90", "Al -1.00 9.29 12.24", "Al 3.00 3.04 12.46", "Al 1.00 13.79 12.51", "Al 1.00 7.47 12.95", "Al 1.00 1.10 12.98", "Al -1.00 11.87 13.01", "Al -1.00 14.36 14.26", "Al 1.00 3.60 14.26", "Al 1.00 16.41 14.26", "Al 1.00 10.06 14.26", "Al 3.00 5.67 14.26", "Al -1.00 11.87 15.52", "Al 1.00 1.10 15.55", "Al 1.00 7.47 15.58", "Al 1.00 13.79 16.02", "Al 3.00 3.04 16.06", "Al -1.00 9.29 16.29", "Al -1.00 15.66 16.63", "Al 1.00 4.94 16.66", "Al 1.00 11.17 17.16", "Al 3.00 0.44 17.28", "Al 3.00 6.75 17.39", "Al -1.00 13.10 17.92", "Al 1.00 2.36 17.99", "Al 1.00 8.62 18.21", "Al 1.00 14.96 18.52", "Al 3.00 4.22 18.60", "Al -1.00 10.48 18.98", "Al -1.00 16.83 19.19", "Al 1.00 6.07 19.33", "Al 1.00 12.37 19.72", "Al 3.00 1.64 19.83", "Al 3.00 7.93 20.07", "Al -1.00 14.26 20.42", "Al 1.00 3.52 20.51", "Al 1.00 9.80 20.84", "Al 1.00 16.13 21.06", "Al 3.00 5.39 21.20", "Al -1.00 11.68 21.59", "Al 1.00 0.93 21.73", "Al 1.00 7.26 21.95", "Al 1.00 13.55 22.28", "Al 3.00 2.81 22.37", "Al -1.00 9.13 22.72", "Al -1.00 15.43 22.96", "Al 1.00 4.70 23.07", "Al 1.00 11.00 23.46", "Al 3.00 0.24 23.60", "Al 3.00 6.58 23.81", "Al -1.00 12.84 24.19", "Al 1.00 2.10 24.27", "Al 1.00 8.45 24.58", "Al 1.00 14.71 24.80", "Al 3.00 3.97 24.87", "Al -1.00 10.32 25.40", "Al -1.00 16.62 25.51", "Al 1.00 5.90 25.63", "Al 1.00 12.13 26.13", "Al 3.00 1.40 26.16", "Al 3.00 7.78 26.50", "Al -1.00 14.02 26.73", "Al 1.00 3.28 26.77", "Al 1.00 9.60 27.21", "Al 1.00 15.97 27.24", "Al 3.00 5.20 27.27"]}, "run_times": ["search for the boundary's low forms, on the learned potential NEP89 (in LAMMPS) and the learned potential PET-MAD, 2 runs: 1,307 to 1,320 s each on 16 vCPUs (Intel Xeon).", "r²SCAN relaxation of the bulk, in our DFT code (1 atoms): 8 s on 16 vCPUs (AMD EPYC).", "r²SCAN relaxation of one form of the boundary, with single points of it and of the perfect crystal, in our DFT code, 5 runs (114 to 120 atoms): 224 to 709 s each on 16 vCPUs (AMD EPYC, Intel Xeon).", "r²SCAN relaxation of one form of the boundary, with single points of it and of the perfect crystal, in our DFT code (238 atoms): 189 s on 32 vCPUs (AMD EPYC).", "r²SCAN single points of the bicrystal and the perfect crystal, in our DFT code, 3 runs (61 to 238 atoms): 628 to 1,088 s each on 32 vCPUs (AMD EPYC, Intel Xeon).", "search for the weakest cut, on the learned potential PET-MAD (118 atoms): 92 s on 16 vCPUs (AMD EPYC).", "r²SCAN relaxation and single point of the cleaved cell, in our DFT code, 2 runs (118 atoms): 290 to 393 s each on 32 vCPUs (AMD EPYC, Intel Xeon).", "PBEsol relaxation of the bulk, in our DFT code (1 atoms): 8 s on 16 vCPUs (AMD EPYC).", "PBEsol single points of the bicrystal and the perfect crystal, in our DFT code, in which at least one calculation stopped for want of memory (118 atoms): 1,180 s on 16 vCPUs (Intel Xeon).", "PBEsol single points of the bicrystal and the perfect crystal, in our DFT code (118 atoms): 720 s on 32 vCPUs (AMD EPYC).", "PBEsol single point of the cleaved cell, in our DFT code (118 atoms): 284 s on 32 vCPUs (Intel Xeon).", "RPBE relaxation of the bulk, in our DFT code (1 atoms): 9 s on 16 vCPUs (AMD EPYC).", "RPBE single points of the bicrystal and the perfect crystal, in our DFT code (61 atoms): 1,301 s on 16 vCPUs (Intel Xeon).", "RPBE single point of the cleaved cell, in our DFT code (118 atoms): 535 s on 32 vCPUs (Intel Xeon).", "search for the perfect crystal's weakest flat cut, on the learned potential PET-MAD (60 atoms): 22 s on 8 vCPUs (AMD EPYC).", "r²SCAN relaxation and single point of the cleaved cell, in our DFT code (60 atoms): 306 s on 16 vCPUs (Intel Xeon)."]}